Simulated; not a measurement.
{"formula": "Be2SnGeP4", "space_group": "I-4", "property": "Seebeck coefficient against doping and temperature", "of": {"carriers": "holes"}, "method": {"name": "Boltzmann equation at a constant relaxation time, on r²SCAN's bands with spin–orbit coupling", "program": "The DFT code and BoltzTraP2 26.3.1"}, "notes": ["BoltzTraP2 interpolated the bands from 419 k-points that symmetry leaves distinct, and misses further points near the edges by about 1 meV.", "Each mass is that of one parabolic band with as many holes and the same conductivity or Seebeck coefficient.", "The values without an axis are for grains of all orientations side by side.", "While one sign of carrier conducts, the coefficient depends on how the relaxation time changes with energy, and not on its length. The second set of values has scattering in proportion to the density of states, which in doped crystals missed measurements by more, nearly always falling short, and sometimes had the wrong sign.", "Doping only moves the Fermi level in the static crystal's bands, which is crude at 10²¹ per cm³. Phonon drag and polarons are left out, and whether the crystal can be so doped or so heated isn't calculated.", "The remaining notes are on the crystal's structure and ground state.", "The gap in r²SCAN is typically 20 to 30% too narrow, by our tests."], "caution": "Some of these results are doubtful; see the notes after them.", "values": {"net_doping_per_cm3": [1e+18, 1e+19, 1e+20, 1e+21], "seebeck_coefficient_microvolt_per_K": {"300 K": [456, 269, 120, 41], "600 K": [583, 387, 208, 79], "900 K": [647, 457, 267, 112]}, "seebeck_coefficient_with_scattering_by_density_of_states_microvolt_per_K": {"300 K": [337, 166, 59, 23], "600 K": [477, 285, 126, 44], "900 K": [549, 361, 183, 65]}, "seebeck_coefficient_by_axis_microvolt_per_K": {"a": {"300 K": [459, 271, 119, 41], "600 K": [582, 386, 206, 79], "900 K": [644, 455, 266, 112]}, "c": {"300 K": [450, 264, 120, 42], "600 K": [584, 389, 212, 80], "900 K": [655, 460, 271, 113]}}, "conductivity_over_relaxation_time_1e18_per_ohm_m_s": {"300 K": [0.071, 0.7, 6.6, 59], "600 K": [0.065, 0.65, 6.3, 58], "900 K": [0.063, 0.62, 6.1, 57]}, "conductivity_over_relaxation_time_by_axis_1e18_per_ohm_m_s": {"a": {"300 K": [0.074, 0.73, 6.9, 60], "600 K": [0.068, 0.68, 6.6, 59], "900 K": [0.065, 0.64, 6.3, 58]}, "c": {"300 K": [0.067, 0.65, 5.9, 57], "600 K": [0.06, 0.6, 5.8, 56], "900 K": [0.058, 0.58, 5.7, 55]}}, "undoped_seebeck_coefficient_microvolt_per_K": {"600 K": 80, "900 K": 85}, "undoped_seebeck_coefficient_with_scattering_by_density_of_states_microvolt_per_K": {"600 K": 15, "900 K": 5}, "undoped_seebeck_coefficient_by_axis_microvolt_per_K": {"a": {"600 K": -67, "900 K": -19}, "c": {"600 K": 624, "900 K": 451}}, "undoped_conductivity_over_relaxation_time_1e18_per_ohm_m_s": {"600 K": 9.1e-05, "900 K": 0.0075}, "undoped_conductivity_over_relaxation_time_by_axis_1e18_per_ohm_m_s": {"a": {"600 K": 0.00011, "900 K": 0.0088}, "c": {"600 K": 5.8e-05, "900 K": 0.005}}, "undoped_carriers_of_each_sign_per_cm3": {"600 K": 740000000000000.0, "900 K": 6.6e+16}, "fermi_level_below_the_valence_band_top_eV": {"300 K": [-0.06, 0.01, 0.1, 0.33], "600 K": [-0.19, -0.07, 0.07, 0.32], "900 K": [-0.35, -0.17, 0.02, 0.31]}, "conductivity_mass_in_electron_masses": {"300 K": [0.4, 0.4, 0.43, 0.48], "600 K": [0.43, 0.43, 0.45, 0.48], "900 K": [0.45, 0.45, 0.46, 0.49]}, "seebeck_mass_in_electron_masses": {"300 K": [0.75, 0.79, 0.97, 1.4], "600 K": [1.0, 1.0, 1.1, 1.4], "900 K": [1.2, 1.2, 1.2, 1.4]}, "highest_power_factor_over_relaxation_time_1e10_W_per_m_K2_s": {"300 K": 12, "600 K": 38, "900 K": 72}, "doping_at_that_power_factor_per_cm3": {"300 K": 5e+20, "600 K": 6e+20, "900 K": 8e+20}, "seebeck_coefficient_at_that_power_factor_microvolt_per_K": {"300 K": 63, "600 K": 105, "900 K": 123}, "with_a_coefficient_of_at_least_100_microvolt_per_K": {"highest_power_factor_over_relaxation_time_1e10_W_per_m_K2_s": {"300 K": 10}, "doping_at_that_power_factor_per_cm3": {"300 K": 2e+20}, "seebeck_coefficient_at_that_power_factor_microvolt_per_K": {"300 K": 101}}, "gap_of_these_bands_eV": 1.14}, "structure": {"cell": {"a": 5.298, "c": 10.646}, "sites": [["Be", "2a", 0, 0, 0], ["Be", "2c", 0, 0.5, 0.25], ["Sn", "2b", 0, 0, 0.5], ["Ge", "2d", 0, 0.5, 0.75], ["P", "8g", 0.2121, 0.235, 0.1302]], "relaxed_in": "r²SCAN", "starting_structure": "a calculated one from the Open Quantum Materials Database"}, "ground_state": {"method": "r²SCAN", "program": "dft", "energy_above_hull_meV_per_atom": 15, "magnetic_order": "none"}, "notes_on_the_results": {"notes": ["The bands have a gap of 1.14 eV, against a gap of 1.17 eV without spin–orbit coupling.", "Within 0.3 eV of their top, the valence bands have maxima at Γ (one valley), at Γ (one valley, 0.05 eV lower) and at Γ (one valley, 0.20 eV lower).", "The undoped values hang on the gap, and the coefficient above all on the assumption that electrons and holes have the same relaxation time. At 600 and 900 K they hold only for a perfect crystal, since a real one's defects can outnumber so few carriers. At 600 K the coefficient can be tens of μV/K off, since the sums count no state over 18 kT from the Fermi level. At 300 K the gap is too wide for the sums to give them.", "The highest power factor is sought among the dopings of 10¹⁷ to 10²¹ per cm³ that give the coefficient the carriers' own sign, and leave the Fermi level within 0.5 eV of the gap. At 300 K its coefficient is under 100 μV/K in size, so the carriers' own conduction of heat would leave a poor thermoelectric."], "on_the_method": {"known_error": "In our only tests with gaps over 1 eV in r²SCAN, on three oxides and TiCoSb, whose gaps reach 2.2 eV, it fell short of all 14 measured coefficients, typically by a third."}}, "run_times": {"this_property": ["r²SCAN+SOC single point with band energies, 4 runs (8 atoms, 75 k-points): from 13 s (bands at 38 k-points) to 44 s (bands at 228 k-points) on 16 vCPUs (AMD EPYC), summing to 1.7 min.", "BoltzTraP2, band interpolation and Boltzmann transport (8 atoms, 16 bands, 419 irreducible k-points): 30 s on 4 vCPUs (AMD EPYC).", "BoltzTraP2, band interpolation and search for valleys (8 atoms, 16 bands, 419 irreducible k-points): 41 s on 4 vCPUs (AMD EPYC).", "Together these used 32 vCPU-minutes."]}}